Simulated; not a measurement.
{"formula": "V2Ni9Ag", "space_group": "P4/mmm", "property": "relaxed structure and formation energy", "method": {"name": "r²SCAN", "program": "dft", "known_error": "On alloys and other crystals with few anions or none in our tests, it missed measured formation enthalpies by 0.05 eV per atom and volumes by 1.5% on average. Its competing phases and elements may have used any of our builds. Put on one zero, their energies agreed within 0.13 meV per atom in nine of ten, but about one magnetic run in fifty ended in another state."}, "notes": ["A learned potential took the relaxation's first steps, and DFT finished it. No distortion of lower symmetry was looked for, except any that an order of spins or orbitals brings, so the crystal may be unstable against one.", "The hull is built from a list of measured and predicted phases of these elements, in the same method. Most of those were relaxed by a learned potential and then loosely by DFT, which in a few left the potential's cell as it was.", "In our tests the cohesive energies of 22 transition metals missed by 0.4 eV per atom on average, and a compound carries its elements' errors in proportion.", "The states at the Fermi level are averaged over about 0.1 eV.", "A label such as Ni1 counts that element's sites, in the structure's order.", "The formation energy is relative to bcc V, ferromagnetic fcc Ni and fcc Ag.", "Our list of phases has no other structure of this formula, so none was compared."], "values": {"formation_energy_eV_per_atom": -0.072, "energy_above_hull_meV_per_atom": 77, "cohesive_energy_eV_per_atom": 4.58, "band_gap_eV": 0.0, "states_at_fermi_level_per_eV_per_atom": 0.37, "unenhanced_sommerfeld_coefficient_mJ_per_K2_per_mol_of_atoms": 0.86, "density_g_per_cm3": 9.08, "volume_Å3_per_atom": 11.25, "magnetic_order": "none", "list_of_orders": [{"order": "spins opposed in none of the Ni1–Ni1 pairs at 3.56 Å and all at 10.66 Å (0.3 μB on Ni)", "energy_meV_per_magnetic_atom": -6.2}, {"order": "spins opposed in all of the Ni1–Ni1 pairs at 3.56 Å and all at 10.66 Å (0.4 μB on Ni)", "energy_meV_per_magnetic_atom": -6.1}, {"order": "parallel spins (0.3 μB on Ni)", "energy_meV_per_magnetic_atom": -5.8}, {"order": "spins opposed in all of the Ni1–Ni1 pairs at 3.56 Å and none at 10.66 Å (0.4 μB on Ni)", "energy_meV_per_magnetic_atom": -5.7}, {"order": "no moments", "energy_meV_per_magnetic_atom": 0}], "dimensions_of_bonding": 3, "is_polar": false, "nearest_neighbours_Å": {"V–Ni": 2.4, "Ni–Ni": 2.46, "Ni–Ag": 2.52}, "neighbours": {"V": "12 Ni (4 at 2.40, 4 at 2.52 and 4 at 2.53 Å) [cuboctahedron]", "Ni1": "4 Ag at 2.52 Å and 8 Ni at 2.62 Å [cuboctahedron]", "Ni2": "8 Ni (4 at 2.46 and 4 at 2.52 Å) and 4 V at 2.53 Å [cuboctahedron]", "Ni3": "8 Ni at 2.46 Å and 4 V at 2.52 Å [cuboctahedron]", "Ni4": "2 V at 2.40 Å, 8 Ni (2 at 2.46, 4 at 2.52 and 2 at 2.62 Å) and 2 Ag at 2.62 Å [cuboctahedron]", "Ag": "12 Ni (4 at 2.52 and 8 at 2.62 Å) [cuboctahedron]"}, "shortest_distances_of_other_pairs_Å": {"V–Ag": 3.53, "V–V": 3.56, "Ag–Ag": 3.56}, "lowest_mixture_of_other_formulas": [{"formula": "VNi3", "space_group": "I4/mmm", "share_of_atoms": 0.667, "formation_energy_eV_per_atom": -0.223, "structure_is_from": "the Materials Project"}, {"formula": "Ni", "share_of_atoms": 0.25}, {"formula": "Ag", "share_of_atoms": 0.083}], "energy_above_that_mixture_meV_per_atom": 77}, "structure": {"cell": {"a": 3.558, "c": 10.665}, "sites": [["V", "2g", 0, 0, 0.3314], ["Ni", "1c", 0.5, 0.5, 0], ["Ni", "2e", 0, 0.5, 0.5], ["Ni", "2h", 0.5, 0.5, 0.3404], ["Ni", "4i", 0, 0.5, 0.1809], ["Ag", "1a", 0, 0, 0]], "relaxed_in": "r²SCAN", "before_relaxation": {"source": "a guess, made by putting other elements into a known structure and scaling its cell", "space_group": "P4/mmm", "cell": {"a": 3.607, "c": 10.78}, "sites": [["V", "2g", 0, 0, 0.3262], ["Ni", "1c", 0.5, 0.5, 0], ["Ni", "2e", 0, 0.5, 0.5], ["Ni", "2h", 0.5, 0.5, 0.3358], ["Ni", "4i", 0, 0.5, 0.1704], ["Ag", "1a", 0, 0, 0]]}}, "notes_on_the_results": {"notes": ["No state is clearly lower than this one, of those found from nine collinear starts. The list's distances and energies, per magnetic atom, are from rougher runs with fewer k-points, on the structure relaxed from parallel spins. With the two compared states relaxed and with the full k-points, the lowest of them lies 0.1 meV per magnetic atom below this state, which is too little to count. The atoms that count as magnetic here are 1/9 of the Ni."]}, "run_times": {"relaxation_and_ground_state": ["The learned potential PET-OMat, first guess at the structure, which DFT may not use (12 atoms): 8 s on 4 vCPUs (AMD EPYC).", "r²SCAN single point, 7 runs (12 atoms): from 8 s (256 k-points, light settings) to 34 s (256 k-points, spin-polarised, light settings) on 4 vCPUs, summing to 2.0 min.", "r²SCAN single point, 10 runs (spin-polarised): from 9 s (24 atoms, 128 k-points, light settings) to 58 s (24 atoms, 392 k-points) on 16 vCPUs, summing to 5.3 min.", "r²SCAN relaxation (12 atoms, 288 k-points, 6 steps): 6 s on 16 vCPUs (AMD EPYC).", "r²SCAN single point, 2 runs (24 atoms, 128 k-points, spin-polarised, light settings): 95 s to 2.0 min each on 16 vCPUs (Intel Xeon).", "r²SCAN single point with band energies (12 atoms, 324 k-points, bands at 164 k-points): 8 s on 16 vCPUs (AMD EPYC).", "Together these used 2.6 vCPU-hours."]}}